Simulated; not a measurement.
{"formula": "BaTaTeO6", "space_group": "P-31c", "property": "band gap", "method": {"name": "HSE06, without phonons or spin–orbit coupling, but for the values that name the coupling", "program": "dft", "known_error": "In our tests HSE06 closed several narrow gaps, of up to 0.3 eV, and an optical one of 0.75 eV. A zero can also be false where the real crystal has a lower symmetry."}, "notes": ["The calculation keeps the crystal's symmetry, so it could miss a gap that needs orbitals or charges to order, or atoms to pair."], "caution": "The crystal's structure or ground state is in some doubt; see the notes after the results.", "values": {"band_gap_eV": 0.0, "band_gap_with_spin_orbit_eV": 0.0}, "structure": {"cell": {"a": 5.446, "c": 11.331}, "sites": [["Ba", "2b", 0, 0, 0], ["Ta", "2c", "1/3", "2/3", 0.25], ["Te", "2d", "2/3", "1/3", 0.25], ["O", "12i", 0.0046, 0.399, 0.15]], "relaxed_in": "r²SCAN", "starting_structure": "a calculated one from the Alexandria database"}, "ground_state": {"method": "r²SCAN", "program": "dft", "energy_above_hull_meV_per_atom": 133, "band_gap_eV": 0.0, "band_gap_with_spin_orbit_eV": 0.0, "magnetic_order": "none"}, "notes_on_the_results": {"notes": ["When HSE06 is made self-consistent with spin–orbit coupling, there is still no gap.", "The remaining notes are on the crystal's structure and ground state.", "By the formula's charges, its Te has a partly filled s shell, so in the real crystal those ions may split into two valences and open a gap. In our tests BaBiO₃, SrBiO₃ and BiO₂ were metals with one Bi site, but had gaps in lower forms with two."]}, "run_times": {"this_property": ["HSE06 single point with band energies (18 atoms, 75 k-points, bands at 8 k-points): 56 s on 16 vCPUs (AMD EPYC).", "HSE06 single point (18 atoms, 75 k-points): 22 s on 16 vCPUs (AMD EPYC).", "r²SCAN+SOC single point with band energies (18 atoms, 108 k-points, with a search for the band edges over many further k-points): 13 s on 16 vCPUs (AMD EPYC).", "HSE06+SOC single point with band energies (18 atoms, 75 k-points, bands at 3 k-points): 7.7 min on 32 vCPUs (Intel Xeon).", "Together these used 4.5 vCPU-hours."]}}